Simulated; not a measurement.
{"formula": "ZrTi3V8", "space_group": "Cm", "property": "relaxed structure and formation energy", "method": {"name": "r²SCAN", "program": "dft", "known_error": "On magnetic metals in our tests, it missed measured formation enthalpies by 0.08 eV per atom and volumes by 2% on average. Its competing phases and elements may have used any of our builds. Put on one zero, their energies agreed within 0.13 meV per atom in nine of ten, but about one magnetic run in fifty ended in another state."}, "notes": ["A learned potential took the relaxation's first steps, and DFT finished it. No distortion of lower symmetry was looked for, except any that an order of spins or orbitals brings, so the crystal may be unstable against one.", "The hull is built from a list of measured and predicted phases of these elements, in the same method. Most of those were relaxed by a learned potential and then loosely by DFT, which in a few left the potential's cell as it was.", "In our tests the cohesive energies of 22 transition metals missed by 0.4 eV per atom on average, and a compound carries its elements' errors in proportion.", "The states at the Fermi level are averaged over about 0.1 eV.", "A label such as Ti1 counts that element's sites, in the structure's order.", "The formation energy is relative to ω-Zr (lower in r²SCAN than its usual form), ω-Ti (lower in r²SCAN than its usual form) and bcc V.", "Our list of phases has no other structure of this formula, so none was compared.", "r²SCAN can give a metal moments that are too large, or that the real one lacks, and can choose the wrong order."], "structure": {"cell": {"a": 8.947, "b": 5.142, "c": 8.106, "beta": 91.66}, "sites": [["Zr", "2a", 0, 0, 0], ["Ti", "2a", 0.0005, 0, 0.3833], ["Ti", "2a", 0.3329, 0, 0.5025], ["Ti", "2a", 0.3344, 0, 0.8721], ["V", "2a", 0.4934, 0, 0.1926], ["V", "2a", 0.6578, 0, 0.4398], ["V", "2a", 0.6608, 0, 0.938], ["V", "2a", 0.8414, 0, 0.6816], ["V", "4b", 0.0936, 0.2345, 0.6831], ["V", "4b", 0.257, 0.2506, 0.195]], "relaxed_in": "r²SCAN", "before_relaxation": {"source": "a calculated one from the Alexandria database", "space_group": "P3m1", "cell": {"a": 5.113, "c": 8.115}, "sites": [["Zr", "1a", 0, 0, 0], ["Ti", "1a", 0, 0, 0.3776], ["Ti", "1b", "1/3", "2/3", 0.4995], ["Ti", "1b", "1/3", "2/3", 0.8674], ["V", "1c", "2/3", "1/3", 0.4375], ["V", "1c", "2/3", "1/3", 0.934], ["V", "3d", 0.4949, 0.5051, 0.191], ["V", "3d", 0.8377, 0.1623, 0.6796]]}}, "values": {"formation_energy_eV_per_atom": 0.079, "energy_above_hull_meV_per_atom": 91, "cohesive_energy_eV_per_atom": 4.68, "band_gap_eV": 0.0, "states_at_fermi_level_per_eV_per_atom": 1.54, "unenhanced_sommerfeld_coefficient_mJ_per_K2_per_mol_of_atoms": 3.64, "density_g_per_cm3": 5.72, "volume_Å3_per_atom": 15.53, "magnetic_order": "antiferromagnetic", "kind_of_order_is_decided_in_this_method": true, "net_moment_μB_per_formula_unit": 0.0, "dimensions_of_bonding": 3, "is_polar": true, "nearest_neighbours_Å": {"V–V": 2.41, "Ti–V": 2.82, "Zr–V": 2.91}, "neighbours": {"Zr": "12 V at 2.91 to 3.06 Å and 4 Ti (1 at 3.11, 2 at 3.13 and 1 at 3.19 Å)", "Ti1": "12 V at 2.82 to 3.11 Å, 3 Ti (1 at 3.10 and 2 at 3.14 Å) and 1 Zr at 3.11 Å", "Ti2": "12 V at 2.87 to 3.05 Å and 4 Ti (1 at 3.00, 1 at 3.10 and 2 at 3.14 Å)", "Ti3": "12 V at 2.87 to 3.13 Å, 1 Ti at 3.00 Å and 3 Zr (2 at 3.13 and 1 at 3.19 Å)", "V1 and V6": "6 V at 2.45 to 2.68 Å, 4 Ti at 2.87 to 3.08 Å and 2 Zr at 3.01 to 3.04 Å [icosahedron]", "V2": "6 V at 2.45 to 2.54 Å and 6 Ti at 2.96 to 3.11 Å [icosahedron]", "V3": "6 V at 2.53 to 2.67 Å, 3 Ti (1 at 2.95 and 2 at 3.06 Å) and 3 Zr (2 at 3.00 and 1 at 3.06 Å) [icosahedron]", "V4": "6 V at 2.52 to 2.67 Å, 5 Ti (1 at 2.84, 2 at 2.95 and 2 at 3.00 Å) and 1 Zr at 2.91 Å [icosahedron]", "V5": "6 V at 2.41 to 2.73 Å, 5 Ti at 2.82 to 3.13 Å and 1 Zr at 2.98 Å [icosahedron]"}, "lowest_mixture_of_other_formulas": [{"formula": "TiV2", "space_group": "I4/mmm", "share_of_atoms": 0.75, "formation_energy_eV_per_atom": -0.016, "structure_is_from": "Alexandria"}, {"formula": "V", "share_of_atoms": 0.167}, {"formula": "Zr", "share_of_atoms": 0.083}], "energy_above_that_mixture_meV_per_atom": 91}, "notes_on_the_results": {"notes": ["The crystal's relaxation began in space group P3m1 with 12 atoms in the primitive cell, and didn't keep that symmetry."]}, "run_times": {"relaxation_and_ground_state": ["The learned potential PET-OMat, first guess at the structure, which DFT may not use (12 atoms): 13 s on 4 vCPUs (AMD EPYC).", "r²SCAN single point, 19 runs (12 atoms): from 15 s (240 k-points, light settings) to 77 s (240 k-points, spin-polarised, light settings) on 4 vCPUs (AMD EPYC), summing to 15 min.", "r²SCAN single point, 45 runs (spin-polarised): from 18 s (24 atoms, 144 k-points, light settings) to 94 s (24 atoms, 288 k-points) on 16 vCPUs, summing to 29 min.", "r²SCAN relaxation, 3 runs: from 15 s (12 atoms, 243 k-points, 7 steps) to 9.4 min (24 atoms, 108 k-points, spin-polarised, 23 steps) on 16 vCPUs (AMD EPYC), summing to 11 min.", "r²SCAN single point, 2 runs (24 atoms, 144 k-points, spin-polarised, light settings): 95 s to 3.8 min each on 16 vCPUs (AMD EPYC).", "r²SCAN single point with band energies (24 atoms, 288 k-points, bands at 191 k-points, spin-polarised): 4.4 min on 16 vCPUs (Intel Xeon).", "Together these used 14 vCPU-hours."]}}